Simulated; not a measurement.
{"formula": "C3H7N5O6", "space_group": "P-1", "property": "refractive index and optical absorption", "method": {"name": "r²SCAN+rVV10 by independent particles, moved to HSE06's gap, without excitons, local fields, phonons or spin–orbit coupling", "program": "dft", "known_error": "In our tests on three crystals of molecules or rare-gas atoms the refractive index was 6 to 9% too high, partly because their relaxed cells are denser than the measured ones."}, "notes": ["Local fields, which are strong in a molecule or a molecular ion, would lower the index most along its bonds, and can halve the birefringence, though they hardly changed a carbonate's.", "The nitrate ion also absorbs light near 4.1 eV, by an excitation within the ion, which a band gap leaves out (in water at 303 nm: Holliman et al., 2017, Sci. Rep. 7, 11105).", "The onsets rest on HSE06's gap, which is too narrow in such crystals, and leave out excitons, which lower a real edge and so take back much of that error, or reverse it. In our two tests, that gap lay 0.3 and 0.4 eV above the measured edge of absorption.", "Coordinates of k are in the reciprocal axes of the conventional cell.", "The remaining notes are on the crystal's structure and ground state.", "In a crystal of molecules, the gap in r²SCAN+rVV10 was typically 35 to 45% narrower than by G₀W₀ in our tests."], "values": {"refractive_index_at_long_wavelengths": 1.67, "electronic_permittivity": 2.8, "refractive_index_at_589_nm": 1.7, "refractive_index_at_589_nm_by_polarisation": {"at 43° from c": 1.42, "at 37° from a": 1.8, "at 27° from b": 1.86}, "birefringence_at_long_wavelengths": 0.403, "birefringence_at_589_nm": 0.441, "abbe_number": 30, "onset_of_direct_absorption_at_1_per_μm_eV": 4.46, "onset_above_band_gap_eV": 0.03, "onset_of_direct_absorption_at_10_per_μm_eV": 4.55, "direct_absorption_at_589_nm_per_μm": 0, "efficiency_of_an_ideal_solar_cell_0.5_μm_thick_by_direct_absorption_percent": 0.0}, "structure": {"cell": {"a": 4.919, "b": 6.674, "c": 11.975, "alpha": 99.41, "beta": 99.29, "gamma": 98.56}, "sites": [["C", "2i", 0.0272, 0.1517, 0.1291], ["C", "2i", 0.0928, 0.9957, 0.1989], ["C", "2i", 0.3296, 0.8433, 0.319], ["H", "2i", -0.0132, 0.5908, 0.2905], ["H", "2i", 0.2738, 0.7911, 0.9825], ["H", "2i", 0.2924, 0.102, 0.5768], ["H", "2i", 0.3059, 0.532, 0.0775], ["H", "2i", 0.4299, 0.2877, 0.8932], ["H", "2i", 0.5097, 0.1371, 0.2881], ["H", "2i", 0.4917, 0.6649, 0.4237], ["O", "2i", 0.067, 0.8407, 0.5546], ["O", "2i", 0.1917, 0.6547, 0.6806], ["O", "2i", 0.2021, 0.305, 0.1339], ["O", "2i", 0.2174, 0.4293, 0.4316], ["O", "2i", 0.2244, 0.8983, 0.9327], ["O", "2i", 0.3737, 0.672, 0.0686], ["N", "2i", 0.0124, 0.6887, 0.6001], ["N", "2i", 0.0742, 0.1754, 0.8011], ["N", "2i", 0.0729, 0.731, 0.2742], ["N", "2i", 0.3425, 0.0152, 0.2723], ["N", "2i", 0.4713, 0.2057, 0.6091]], "relaxed_in": "r²SCAN+rVV10", "starting_structure": "a measured one from the Crystallography Open Database"}, "ground_state": {"method": "r²SCAN+rVV10", "program": "dft", "energy_above_hull_meV_per_atom": 285, "magnetic_order": "none"}, "notes_on_the_results": {"notes": ["Every transition is moved up by 0.99 eV, which makes the least direct gap 4.46 eV, as in HSE06. The band gap in HSE06 is 4.42 eV, and without phonons nothing is absorbed between the two.", "The transition across r²SCAN+rVV10's least direct gap, at a point near k = (0.5, 0, −0.28), is weak: its Kane energy 2|p|²/m is 0.28 eV, as a mean over polarisations. The first transition at that point whose mean Kane energy is 1 eV or more lies 2.04 eV higher. But absorption is strong just above that gap, so the transition across the least direct gap doesn't describe the edge.", "Some polarisation reaches 1 per μm at 4.46 eV, and at 5.07 eV all of them do, a spread of 0.61 eV. The first polarisation lies at 27° from b and the last at 34° from c, 82° apart.", "Up to 11 eV, the mean ε₂, smoothed by 0.1 eV, has peaks of 1.6 at 4.7 eV, 5.5 at 6.8 eV, 1.4 at 9.5 eV and 1.5 at 10.4 eV.", "The remaining notes are on the crystal's structure and ground state.", "Its volume ends 6% smaller than in the measured structure from which it began. The calculation leaves out thermal and zero-point expansion."]}, "run_times": {"this_property": ["HSE06 single point with band energies (42 atoms, 16 k-points, bands at 5 k-points): 23 s on 16 vCPUs (AMD EPYC).", "r²SCAN+rVV10 single point with independent-particle optics (42 atoms, 48 k-points, 24-point k-mesh for the optics, 176 bands, k·p interpolation between the k-points): 23 s on 16 vCPUs (AMD EPYC).", "r²SCAN+rVV10 single point with independent-particle optics (42 atoms, 48 k-points, 1 k-point for the optics, 58 empty bands): 23 s on 16 vCPUs (AMD EPYC).", "Together these used 18 vCPU-minutes."]}}